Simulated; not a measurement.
{"formula": "LaGd2Mg3Ir3", "space_group": "Amm2", "property": "Mössbauer parameters", "of": {"nucleus": "193Ir"}, "method": {"name": "r²SCAN", "program": "dft", "known_error": "These runs use the DFT code's usual PAW data, as the ground state did."}, "notes": ["The hyperfine field rests on the calculated magnetic order, leaves out its orbital and dipolar parts, which can be as large, and isn't given as a value. It has hardly been tested at this nucleus, and may be several times off.", "Spin–orbit coupling is left out, which can move the gradients at and beside Gd and Ir. In our tests it moved some heavy elements' by next to nothing, and Bi's in Bi₂Se₃ by over half.", "The gradients are those of the magnetic state, whose order, uneven filling of the orbitals or slight distortion can give a site a gradient or an asymmetry that the structure's symmetry forbids.", "The remaining notes are on the crystal's structure and ground state.", "r²SCAN can choose the wrong magnetic order in a metal."], "caution": "Some of these results are doubtful; see the notes after them.", "structure": {"cell": {"a": 4.13, "b": 12.644, "c": 7.339}, "sites": [["La", "2a", 0, 0, 0], ["Gd", "4d", 0, 0.2057, 0.3791], ["Mg", "2b", 0.5, 0, 0.346], ["Mg", "4e", 0.5, 0.1219, 0.7011], ["Ir", "2a", 0, 0, 0.5774], ["Ir", "4e", 0.5, 0.1698, 0.0821]], "relaxed_in": "r²SCAN", "starting_structure": "a calculated one from the Open Quantum Materials Database"}, "values": {"sites": {"Ir1": {"isomer_shift_mm_per_s": 1.77, "quadrupole_splitting_mm_per_s": -0.3, "Vzz_1e21_V_per_m2": -1.83, "asymmetry": 0.59, "Vzz_axis": "along c", "contact_hyperfine_field_T": null}, "Ir2": {"isomer_shift_mm_per_s": 2.35, "quadrupole_splitting_mm_per_s": 2.43, "Vzz_1e21_V_per_m2": 15.0, "asymmetry": 0.55, "Vzz_axis": "along a", "contact_hyperfine_field_T": null}}, "mean_isomer_shift_mm_per_s": 2.15}, "ground_state": {"method": "r²SCAN", "program": "dft", "energy_above_hull_meV_per_atom": 7, "magnetic_order": "antiferromagnetic", "kind_of_order_is_decided_in_this_method": false}, "notes_on_the_results": {"notes": ["The parameters are for atoms at rest. Velocities are for the γ ray of 73 keV. The splitting has the sign of eQVzz, for the ground level's tabulated quadrupole moment Q of +751 mb (Stone, IAEA, INDC(NDS)-0833, 2021). A site's number counts its element's sites in the structure's order.", "At Ir1, a coarser mesh of k-points changes the quadrupole splitting by 0.05 mm/s.", "At Ir1 the calculation gives a contact hyperfine field of zero.", "At Ir2 the calculation gives a contact hyperfine field of zero.", "By Löwdin's projections in the DFT code, Ir1's d orbitals hold 8.59 electrons, and dxy + dx²−y² − (dxz + dyz)/2 − dz² is +0.03, with z along the axis of Vzz; Ir2's d orbitals hold 8.35 electrons, and dxy + dx²−y² − (dxz + dyz)/2 − dz² is +0.04, with z along the axis of Vzz. These counts move charge from anions to cations, so they compare only between sites with like neighbours, and to about 0.03 electron. A positive imbalance makes Vzz more positive, but uneven p orbitals, which aren't counted, often outweigh it.", "The isomer shift is against Ir metal, from the density at the nucleus by a straight line that is fitted to the measured shifts of 7 sites. So few sites make the known error itself unsure, and five of them are complex ions, which we calculated in salts of our own choice.", "The remaining notes are on the crystal's structure and ground state.", "The magnetic order is undecided, since the lowest states are too close to rank with confidence."]}, "run_times": {"this_property": ["r²SCAN single point with electric field gradients (18 atoms, 504 k-points, spin-polarised): 6.2 min on 16 vCPUs (Intel Xeon).", "r²SCAN single point with electric field gradients on a coarser k-mesh as a check (18 atoms, 240 k-points, spin-polarised): 2.2 min on 16 vCPUs (Intel Xeon).", "r²SCAN single point (18 atoms, 240 k-points, spin-polarised): 57 s on 16 vCPUs (AMD EPYC).", "Together these used 2.5 vCPU-hours."]}}